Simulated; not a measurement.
{"formula": "Cr2GeC", "space_group": "P6_3/mmc", "property": "the elastic constants, and the bulk, shear and Young's moduli", "method": {"name": "small strains, starting from the crystal as relaxed in revTPSS", "program": "VASP 6.6.1", "run_in": "revTPSS", "as_run": ["VASP strained the relaxed crystal, in revTPSS."], "in_general": "The cell is strained slightly along each independent direction, its atoms are relaxed, and the elastic constants are read from the stresses, in the ground state's own method and magnetic order. The moduli are Hill's means for a dense polycrystal at 0 K. They say how a perfect crystal gives at first, and nothing of when it yields or breaks. Our DFT code, VASP or ABINIT gives the forces and stresses, and our own scripts fit the constants to them. Outside our DFT code they also relax the atoms, and they correct VASP's stress for its cutoff."}, "notes": ["VASP strained the relaxed crystal, in revTPSS."], "structure": {"cell": {"a": 2.919, "c": 11.897}, "sites": [["Cr", "4f", "1/3", "2/3", 0.5872], ["Ge", "2c", "1/3", "2/3", 0.25], ["C", "2a", 0, 0, 0]], "relaxed_in": "revTPSS", "starting_structure": "a calculated one from the Materials Project"}, "values": {"bulk_modulus_in_GPa": 200, "shear_modulus_in_GPa": 101, "Young's_modulus_in_GPa": 260}, "notes_on_the_results": {"notes": ["Elastic constants in GPa (atoms relaxed under strains of about 2%, x along a and y in the plane of a and b, averaged over magnetic domains): C₁₁ = 306, C₁₂ = 144, C₁₃ = 136, C₃₃ = 359, C₄₄ = 124.", "A polycrystal, by Hill's mean: bulk modulus 200 GPa, shear modulus 101 GPa, Young's modulus 260 GPa, Poisson's ratio 0.28."]}, "run_times": {"this_calculation": ["The learned potential PET-OMat, finite-difference Hessian to precondition DFT's relaxation, 7 runs (16 atoms): 13 to 15 s each on 4 vCPUs (AMD EPYC), summing to 97 s.", "VASP, revTPSS relaxation in a fixed cell for the elastic constants, 7 runs (16 atoms, 1,200 k-points, spin-polarised): from 86 min (2 steps) to 5.9 h (7 steps) on 32 vCPUs (AMD EPYC), summing to 20 h.", "Together these used 643 vCPU-hours."]}}